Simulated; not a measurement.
{"capacitor": "A film of polar (Pca2₁) HfO₂ (001), 6 cation planes thick, at the polar bulk's lattice, between Ti-ended TiN(111) electrodes", "model": "It's a periodic stack at 0 K, which starts as one domain with abrupt, coherent interfaces, though the search may move their outermost anions. One slab of the electrode joins the film's top to the next image's bottom, which shorts the capacitor. The cell's area is 78.5 Å², each plane has 6 of the film's cations, and the electrodes are strained onto it. Unless a change is named, the film starts stoichiometric, with each face ending in half of a plane of O, one for each outermost cation. Polarisation is counted from the cubic fluorite's, with every O kept between its two planes of cations.", "method": "Plane-wave PAW DFT in VASP 6.6.1 at 520 eV, with 2 irreducible k-points, Gaussian smearing of 0.15 eV and no spin. For each face the learned potential PET-MAD proposed structures, from a basin-hopping search of the registry and the outermost atoms' places, at one orientation of the electrode. Where it found several low ones, they were ranked by three DFT steps each, in a film of 6 cation planes whose middle was held as in the bulk. The whole stack's atoms and its third cell vector were then relaxed in r²SCAN+rVV10, with PET-MAD proposing the steps. Every other method is a single point on that structure. A barrier is the distance from the Fermi level to the film's band edge, extrapolated to its outermost cations along the straight line of the electrostatic potential at its middle's atoms, whose slope is the field. In a polar (001) fluorite that line is fitted with a tail from each face, which falls to 31% a plane, so its field is the one that the middle would have without the faces' distortions. r²SCAN+rVV10's edges are those of a crystal that repeats the film's middle, on a Γ-centred mesh and without spin–orbit coupling. Each other method's edges are those, moved by its difference from r²SCAN+rVV10 in the bulk. r²SCAN+rVV10, PBEsol, LDA and RPBE, whose gaps are too small, are each self-consistent in the whole stack. The values with HSE06's edges keep r²SCAN+rVV10's potential and Fermi level in the stack. The polarisation is the Berry phase of the crystal that repeats the middle, and the displacement field adds the electrons' response to the film's field, by PBEsol's optical permittivity. A layer's offset is null where it lacks a fifth or more of the bulk's anions. A contact is a pair within 1.2 times the sum of its covalent radii, and isn't a bond where anions lie between two metals.", "known_errors": "These ideal interfaces miss our marks against measured ones, which are rough, oxidised and full of defects. Our 52 barriers with HSE06's edges are a mean of 0.6 eV (28%) off, counting three that we couldn't calculate as wholly wrong, and their changes between electrodes 0.47 eV (94%), with 71% of signs right. In GaN the Fermi level always came out too near the valence band, by up to 1.2 eV. In our own tests, HSE06 in the whole stack differed from its edges alone by a mean of 0.15 eV, and by up to 0.7 (25%). An electrode twice as thick moved two stacks' barriers by up to 0.07 eV (3%), and Quantum ESPRESSO matched VASP's PBEsol barriers to a mean of 0.01 eV (under 1%). The barriers' changes on switching also miss our mark. Eight are a mean of 0.7 eV (130%) from measured ones, which is worse than guessing no change. SrRuO₃'s screening length on BaTiO₃ is 2.1 and 3.4 times two measured ones. An electrode twice as thick moved two stacks' changes by 0.05 eV (14 and 10%). Faces of nearly the same energy can have very different barriers, and the search can miss a lower one. Between HfO₂, Hf₀.₅Zr₀.₅O₂ and ZrO₂ on one electrode, beyond the usual shift between those films, 30% of the barriers differed by over 0.25 eV (14% of their mean), and the worst by 2.5 eV, which can reverse the change on switching. So such a difference may come from the face that was found, and not from the film or electrode.", "numerical_checks": "The relaxation took 9 DFT points, and left a largest force of 0.014 eV/Å. A single point with spin ended with moments of up to 0.30 µB, on Ti, and an energy 0.063 eV a cell lower.", "doubts": ["Some of these results are doubtful; see the notes after them."], "the_film's_bulk": {"lattice": "stress-free", "atoms_in_its_cell": 12, "that_cell's_r²SCAN+rVV10_edges_A": [5.221, 5.012, 5.035], "angles_deg": [90.0, 90.0, 90.0], "gaps_eV": {"r²SCAN+rVV10": 4.95, "PBEsol": 4.36, "LDA": 4.28, "RPBE": 4.54, "TASK": 5.82, "HSE06": 6.12}, "the_polar_phase's_r²SCAN+rVV10_polarisation_across_the_film_uC_per_cm2": 54.8, "its_PBEsol_optical_permittivity": 5.0}, "the_electrodes": {"crystal": "rock-salt TiN", "face": "Ti-ended TiN(111)", "r²SCAN+rVV10_bulk_a_b_c_A": [4.222, 4.222, 4.222], "principal_strains_to_fit_the_film_percent": [1.0, 0.7], "atomic_planes": 7, "atoms_in_its_first_plane": {"Ti": 10}}, "polarised_upwards": {"outcome": "It stays polar, with 101% of the bulk's polarisation across its middle.", "between_the_outermost_cation_planes_A": 12.49, "r²SCAN+rVV10_in_the_middle": {"upward_polarisation_of_its_structure_at_no_field_uC_per_cm2": 55.6, "strain_across_the_film_percent": -0.2}, "r²SCAN+rVV10_cation_planes_from_the_bottom": {"height_A": [0.0, 2.49, 5.0, 7.51, 10.04, 12.49], "cations'_offset_above_their_layer's_anions_A": [null, 0.28, 0.29, 0.29, 0.29, null], "that_offset_in_the_bulk_A": [0.29, 0.29, 0.29, 0.29, 0.29, 0.29], "states_at_the_Fermi_level_per_eV_and_cation": [0.22, 0.01, 0.0013, 0.0016, 0.019, 0.29], "cations'_mean_Bader_charge_e": [2.19, 2.65, 2.66, 2.65, 2.64, 1.88]}, "r²SCAN+rVV10_interfaces": {"bottom": {"outermost_cations_to_the_electrode's_first_plane_A": 2.77, "that_plane's_buckling_A": 0.15, "outermost_non-metals'_heights_beyond_those_cations_A": {"O": [1.38, 1.39, 1.47, 1.5, 1.65, 1.67]}, "contacts_from_the_film_to_the_electrode": [{"pair": "O–Ti", "per_nm2": 22.9, "shortest_and_mean_A": [2.07, 2.16]}, {"pair": "Hf–Ti", "per_nm2": 26.7, "shortest_and_mean_A": [2.92, 3.43]}], "Bader_charge_of_the_electrode's_nearer_half_e_per_nm2": 6.32, "outermost_non-metals'_mean_Bader_charges_e": {"O": -1.4}, "search": "PET-MAD relaxed 192 structures, and DFT tried 4. In J/m² over the chosen one they had 0.00, 0.01, 0.04, 0.10 in r²SCAN+rVV10, roughly, and 0.00, 0.03, 0.03, 0.12 on PET-MAD."}, "top": {"outermost_cations_to_the_electrode's_first_plane_A": 2.59, "that_plane's_buckling_A": 0.25, "outermost_non-metals'_heights_beyond_those_cations_A": {"O": [0.43, 0.58, 0.6, 0.94, 1.1, 1.38]}, "contacts_from_the_film_to_the_electrode": [{"pair": "O–Ti", "per_nm2": 12.7, "shortest_and_mean_A": [1.98, 2.12]}, {"pair": "Hf–Ti", "per_nm2": 28.0, "shortest_and_mean_A": [2.84, 3.3]}], "Bader_charge_of_the_electrode's_nearer_half_e_per_nm2": 4.06, "outermost_non-metals'_mean_Bader_charges_e": {"O": -1.34}, "search": "PET-MAD relaxed 192 structures, and DFT tried 4. In J/m² over the chosen one they had 0.10, 0.14, 0.13, 0.00 in r²SCAN+rVV10, roughly, and -0.28, -0.27, -0.26, 0.00 on PET-MAD."}}, "r²SCAN+rVV10_structure": {"formula": "O72Hf36Ti40N30", "cell_A": [[5.221, 0.0, 0.0], [0.0, 15.035, 0.0], [0.633, -1.422, 24.989]], "only_these_atoms_are_printed": "those from 0.7 Å inside the outermost cations' planes to 3.7 Å outside", "atoms_x_y_z_A": "Ti 0.81 5.72 -2.86; Ti 3.45 7.22 -2.85; Ti 3.39 4.20 -2.83; Ti 0.83 14.78 -2.77; Ti 3.44 13.19 -2.77; Ti 0.66 2.68 -2.75; Ti 0.74 8.71 -2.74; Ti 3.35 1.18 -2.74; Ti 3.42 10.23 -2.71; Ti 0.80 11.72 -2.71; O 1.73 7.13 -1.67; O 4.34 5.68 -1.65; O 1.64 1.31 -1.50; O 4.09 2.79 -1.47; O 1.48 4.17 -1.39; O 4.10 8.63 -1.38; Hf 2.49 2.68 -0.06; Hf 5.16 10.09 -0.03; Hf 2.58 12.67 -0.03; Hf 5.19 0.13 -0.01; Hf 2.61 7.74 0.05; Hf 5.22 5.08 0.08; O 0.87 11.72 0.67; O 3.47 1.08 0.69; Hf 5.19 2.39 12.25; Hf 2.53 5.37 12.28; Hf 0.25 12.77 12.52; Hf 2.76 14.99 12.61; Hf 2.85 9.98 12.63; Hf 0.11 7.78 12.66; O 4.27 6.12 12.92; O 1.62 1.53 13.07; O 4.16 11.42 13.09; O 1.56 11.46 13.43; O 4.20 1.23 13.59; O 2.99 4.14 13.87; Ti 4.08 5.85 14.91; Ti 1.38 1.23 15.04; Ti 4.00 11.82 15.04; Ti 1.46 13.30 15.08; Ti 4.01 2.79 15.08; Ti 1.45 4.27 15.11; Ti 1.41 10.31 15.12; Ti 4.06 14.79 15.13; Ti 1.45 7.34 15.15; Ti 4.02 8.81 15.16; N 4.87 4.30 16.17; N 2.27 2.75 16.18"}}, "notes_on_the_results": {"doubts": ["The film is too thin to have a bulk-like middle, so no barrier or field is given, and its polarisation is rough."]}, "run_times": ["r²SCAN+rVV10 relaxation of the film's bulk crystal in VASP (12 atoms): 678 s on 32 vCPUs (AMD EPYC).", "r²SCAN+rVV10, PBEsol, LDA, RPBE, TASK band edges of the film's bulk crystal in VASP (12 atoms): 100 s on 32 vCPUs (AMD EPYC).", "HSE06 band edges of the film's bulk crystal in VASP (12 atoms): 1,671 s on 32 vCPUs (AMD EPYC).", "r²SCAN+rVV10 Berry phases and PBEsol optical permittivity of the film's bulk crystal in VASP (12 atoms): 1,045 s on 32 vCPUs (AMD EPYC).", "r²SCAN+rVV10 relaxation of an electrode's bulk crystal in VASP (8 atoms): 752 s on 16 vCPUs (AMD EPYC).", "search for an interface's structure with the learned potential PET-MAD, 2 runs (142 atoms): 451 to 807 s each on 32 vCPUs (AMD EPYC, Intel Xeon).", "first relaxation of a capacitor with the learned potential PET-MAD, 7 runs (178 atoms): 17 to 28 s each on 8 vCPUs (AMD EPYC).", "r²SCAN+rVV10 relaxation of a capacitor in VASP, with steps from PET-MAD, 8 runs (178 atoms): 2,510 to 7,139 s each on 32 vCPUs (AMD EPYC, Intel Xeon).", "r²SCAN+rVV10 single point of a capacitor in VASP, with Bader charges by critic2 (178 atoms): 1,299 s on 32 vCPUs (Intel Xeon).", "PBEsol, LDA, RPBE single points of a capacitor in VASP (178 atoms): 1,684 s on 32 vCPUs (AMD EPYC).", "PBEsol single point of a capacitor in VASP (178 atoms): 3,812 s on 32 vCPUs (AMD EPYC).", "r²SCAN+rVV10 single point of a capacitor with spin in VASP (178 atoms): 2,547 s on 32 vCPUs (Intel Xeon).", "TASK single point of a capacitor in VASP (178 atoms): 1,133 s on 32 vCPUs (AMD EPYC).", "r²SCAN+rVV10 band edges and Berry phase of a crystal that repeats the film's middle in VASP (12 atoms): 66 s on 32 vCPUs (Intel Xeon)."]}